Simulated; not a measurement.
{"formula": "SrBiO2Br", "space_group": "Cmcm", "property": "point defect", "of": {"defect": "Tm on Bi's site"}, "method": {"name": "r²SCAN supercell at one k-point, searched from several starting structures in PBEsol, relaxed in VASP, given its energies by single points in our DFT code, corrected for its size, and set against HSE06's band edges, with the 4f electrons of Tm held in the core, as many as Tm³⁺ has", "program": "VASP 6.6.1 for the supercells' structures, with our DFT code for their energies, our DFT code for the band edges and the permittivity, and pydefect 0.10.1 for the correction", "known_error": "This sort of defect wasn't checked systematically, but donors' levels deeper than 0.1 eV were 0.4 eV from measured ones on average, and anion vacancies' 0.6 eV; any level at which the 4f shell of Tm gains or loses an electron is missing, and so is any charge that needs one, and localised holes were up to 0.8 eV too deep; formation energies were 0.5 eV off for Schottky and Frenkel pairs, nearly all in halides, and a like calculation of neutral oxygen vacancies was 0.8 eV off. All those tests but the oxygen vacancies' had VASP's energies for the supercells, and not our DFT code's. The cells weren't relaxed again in our DFT code, which would usually change the energies only slightly. A capture's relaxation and emission peak are more sensitive to that."}, "notes": ["Charges from +2 to −2 were calculated, in a supercell of 60 atoms whose images lie 11.3 Å apart. There, at one mean-value k-point, away from Γ, VASP relaxed 13 defect structures with PBEsol, and then, with r²SCAN, the best at each charge that the defect held. A relaxation stops, often at its first step in the second functional, once it is predicted to gain under 4 meV more in the first or 8 meV in the second, and that gain is counted. One that runs out of steps may have up to 50 meV left. The size correction (after Kumagai and Oba) uses a static permittivity of 9.1 to 16.6 by axis.", "The competing phases have Tm only as trivalent, so a real phase with another valence could raise the defect's least cost.", "The 4f electrons of Tm are held in the core, so any band edge, level or trapping that they would bring is left out.", "Br₂ and O₂ are taken as no richer than at 1000 K and 1 bar, and all else is at 0 K.", "An electron that might trap itself beside it wasn't sought. Only the nearest neighbours are listed, so longer bonds may be left out. In such a compound of Bi, HSE06's gap may be too wide as well as too narrow, and the levels' depths err with it. The edges' error also passes into the formation energies of charged states, and of those with a shallow or localised carrier.", "The remaining notes are on the crystal's structure and ground state.", "With spin–orbit coupling a gap in r²SCAN is usually too narrow, so it needn't be nearer the real one than the gap without."], "caution": "Some of these results are doubtful; see the notes after them.", "values": {"host_band_gap_eV": 4.25, "stable_charges": [1, 0], "transition_levels": [{"charges": "+1/0", "above_valence_band_eV": 0.45, "below_conduction_band_eV": 3.8, "kind": "hole localised at the defect"}], "formation_energy_with_fermi_level_at_valence_band_top_eV": {"+2": null, "+1": 0.44, "0": 0.89}, "formation_energy_with_fermi_level_in_mid_gap_eV": 0.89, "growth_for_these_energies": {"favours_the_defect": "most", "chemical_potentials_from_elements_at_0_K_eV": {"Tm": -6.22, "Bi": 0.0}, "in_equilibrium_with": ["solid Sr₃BiO₃Br₃ (structure by analogy)", "solid Tm₂O₃ from the Materials Project"]}, "unpaired_electrons_outside_4f_shells": {"+1": 1, "0": 0}, "capture_of_a_carrier": {"charge_before": 1, "captures": "electron", "zero_phonon_line_eV": 3.8, "relaxation_energy_eV": 1.51, "mean_phonon_energy_meV": 46, "huang_rhys_factor": 32.7, "classical_barrier_to_nonradiative_capture_eV": 0.87, "emission_peak_if_radiative_eV": 2.29, "emission_width_at_300_K_eV": 0.74}}, "structure": {"cell": {"a": 5.8, "b": 12.925, "c": 5.674}, "sites": [["Sr", "4c", 0, 0.1029, 0.25], ["Bi", "4c", 0, 0.4217, 0.25], ["O", "8e", 0.268, 0, 0], ["Br", "4c", 0, 0.7555, 0.25]], "relaxed_in": "r²SCAN", "starting_structure": "a measured one from the Crystallography Open Database"}, "ground_state": {"method": "r²SCAN", "program": "our DFT code", "energy_above_hull_meV_per_atom": 0, "magnetic_order": "none"}, "notes_on_the_results": {"notes": ["Aligned by the mean electrostatic potential, HSE06's valence-band top lies 0.45 eV below r²SCAN's, and its conduction-band bottom 0.17 eV above r²SCAN's, whose gap is 3.63 eV with the supercell's settings. These values leave out spin–orbit coupling, which narrows the ground state's gap by 0.23 eV. Unless it is said below, a deep level stays put while those edges move, so its depth changes by that edge's shift.", "The formation energies and levels are from single points in our DFT code with r²SCAN, at the same k-point, on the structures that VASP relaxed: the perfect cell's and the defect's at charges of +2 and 0, and also as the trapped hole distorts it. The elements' energies are our DFT code's too, as the chemical potentials are. The structures, the spins, the orbitals that decide which states count and the relaxation that follows a capture are VASP's. So are r²SCAN's own gap and band edges above, and the energy by which the perfect crystal traps a carrier, which therefore compares only roughly with the energies here. Our DFT code holds the 4f electrons of Tm in the core too, with an f projector that was set by agreement with VASP.", "At the level (+1/0) the hole is localised on a pair of O that were 2.69 Å apart. Its energy is taken from the orbital that it empties, in the distorted cell with that orbital filled, since r²SCAN would spread it out, and moves with the valence-band top from r²SCAN to HSE06.", "At a charge of 0, it has 4 O at 2.15 Å, where Bi had 4 O at 2.20 Å. At a charge of +1 the defect has the localised hole. It is shared by two O, which close from 2.69 to 2.29 Å and hold 44% of its orbital each.", "At a charge of +2 it or the atoms near it can rearrange, but the best such structure that was found didn't come out stable: it has 4 O at 2.09 to 2.21 Å, where Bi had 4 O at 2.20 Å, and lies 0.4 Å off the site, and two O have formed a bond of 1.53 Å.", "At a charge of +1 the defect can capture an electron from the conduction-band bottom, which frees 3.80 eV. The atoms then move, by 4.9 amu^½ Å in mass-weighted distance, and give 1.51 eV to phonons, so the emission peaks at 2.29 eV. Of that relaxation, 0.31 eV is the correction for the cell's size, mostly for the ions' polarisation beyond it. The motion and its forces are only those within the cell. By the forces that set off that motion, the phonons' mean energy is 46 meV, and so the Huang–Rhys factor is 33. That makes the band 0.62 eV wide at half its height in the cold, and 0.74 eV at 300 K. The two states' parabolas cross 0.87 eV up, which is the classical barrier to capture without light. Any error in HSE06's gap passes into these energies. Stiff modes rule the phonons' mean energy, so the Huang–Rhys factor is a lower bound. This isn't the light of a transition within Tm's own d or f shells, which wasn't calculated. The electron is taken from its band's edge, though by this method it first traps itself in this crystal, by 0.17 eV, which would lower the zero-phonon line by as much. In our tests in GaN, this method's emission peaks were 0.15 to 0.9 eV too low.", "By this method a hole also traps itself in the perfect crystal, by perhaps 0.29 eV, so no more than the rest of its depth binds it to the defect.", "With two or more holes, this defect may have a lower structure than the search found, since the atoms around it can then bond or move in more ways than were tried. So the values that this is likeliest to change aren't given, and the others are for the structures that were found.", "The remaining notes are on the crystal's structure and ground state.", "Without spin–orbit coupling, a wide gap in r²SCAN of an oxide of Bi is typically within about 10% of the measured edge of absorption."]}, "run_times": {"this_property": ["Our DFT code, r²SCAN single point, 2 runs: 7 s (10 atoms, 48 k-points) and 26 s (60 atoms, 1 k-point) on 4 vCPUs.", "Our DFT code, r²SCAN single point, 3 runs (60 atoms, 1 k-point): from 10 s (charged cell) to 11 s on 16 vCPUs (Intel Xeon), summing to 32 s.", "Our DFT code, HSE06 single point with band energies (10 atoms, 36 k-points, bands at 2 k-points): 43 s on 16 vCPUs (Intel Xeon).", "Our DFT code, r²SCAN single point with band energies (10 atoms, 90 k-points, bands at 4 k-points): 9 s on 4 vCPUs (Intel Xeon).", "Our DFT code, r²SCAN DFPT Γ-point phonons, permittivity and Born charges with their ground state (10 atoms, 48 k-points, further k-points of its own for the field's response): 22 s on 16 vCPUs (AMD EPYC).", "pydefect, finite-size charge corrections, 17 runs: 2 to 5 s each on 4 vCPUs (AMD EPYC), summing to 39 s.", "Our DFT code, r²SCAN single point with band energies (10 atoms, 90 k-points, bands at 16 k-points): 11 s on 4 vCPUs (Intel Xeon).", "Its runs, timed or not, include those on the perfect crystal, and any on an element, but not those behind its hull of competing phases."]}}